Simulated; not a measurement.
{"series": "recombinative desorption, as the reaction changes (crystal: In₀.₂₅Ga₀.₇₅N; face: (10-10); cover of the other sites: none; site: two bonded surface atoms)", "what_changes": "the reaction", "about": "These values are gathered from the members' own records, and the series may have further members that aren't given here. A pair of members is compared in the methods that have both. The methods disagree on it if two put it in opposite orders, each by more than any stated margin, and it's otherwise too close to tell if one is within that margin. Signs are counted likewise. A percentage is null where the mean size is within the margin. Agreement between methods doesn't show that they're right.", "quantities": [{"quantity": "the barrier from the lowest earlier minimum on the surface to the saddle, in eV", "methods_and_checks": ["Plane-wave PAW DFT on slabs in the DFT code, with no zero-point terms. A learned potential proposed the structures, r²SCAN+rVV10 converged them, and any other method is a single point on those. This sort of step missed our check against measurements. Against 6 measured barriers to the desorption of H₂ from Si, Ge and diamond, and of HCl and HBr from Ge, with zero-point terms added and the lowest of our mechanisms for each, r²SCAN+rVV10 was off by 0.33 eV on average (15% of their mean size), and too high in 4. On the same structures the error was 0.34 eV (15%) in HSE06-D3(BJ), 0.43 eV (19%) in rev-vdW-DF2, 0.49 eV (21%) in RPBE. Of 8 differences over 0.3 eV between those cases, r²SCAN+rVV10 had the right sign in 8, and was off by 0.63 eV (39%) on average. Most of the references rest on desorption peaks with an assumed prefactor, and are uncertain by about 15%. The largest misses, on diamond, are each for one mechanism. RPBE has no dispersion term, so can put a state that dispersion binds, as it does a large adsorbed molecule, far too high. The methods' agreement is therefore also counted without it."], "members": [{"member": "CH₃* + H* → CH₄(g), at two bonded surface atoms (Ga–CH₃ and N–H)", "r²SCAN+rVV10": 2.35, "HSE06-D3(BJ)": 2.41, "rev-vdW-DF2": 2.3, "RPBE": 2.33, "ωB97M-V": 2.58}, {"member": "H* + H* → H₂(g), at two bonded surface atoms (Ga–H and N–H)", "r²SCAN+rVV10": 2.4, "HSE06-D3(BJ)": 2.46, "rev-vdW-DF2": 2.32, "RPBE": 2.34, "ωB97M-V": 2.62}], "agreement": {"margin": 0.03, "all methods but RPBE": {"on_each_member's_sign": {"agree": 2, "disagree": 0}, "on_each_pair's_order": {"agree": 0, "disagree": 0, "too_close_to_tell": 1}}, "all methods": {"on_each_member's_sign": {"agree": 2, "disagree": 0}, "on_each_pair's_order": {"agree": 0, "disagree": 0, "too_close_to_tell": 1}}, "HSE06-D3(BJ) against r²SCAN+rVV10": {"on_each_member's_sign": {"agree": 2, "disagree": 0}, "on_each_pair's_order": {"agree": 1, "disagree": 0}, "mean_difference": 0.06, "mean_absolute_difference_as_percent_of_the_mean_size": 2.5, "mean_absolute_difference_in_changes_between_members_as_percent_of_their_mean_size": 0.0}, "rev-vdW-DF2 against r²SCAN+rVV10": {"on_each_member's_sign": {"agree": 2, "disagree": 0}, "on_each_pair's_order": {"agree": 0, "disagree": 0, "too_close_to_tell": 1}, "mean_difference": -0.065, "mean_absolute_difference_as_percent_of_the_mean_size": 2.7, "mean_absolute_difference_in_changes_between_members_as_percent_of_their_mean_size": 60.0}, "ωB97M-V against r²SCAN+rVV10": {"on_each_member's_sign": {"agree": 2, "disagree": 0}, "on_each_pair's_order": {"agree": 1, "disagree": 0}, "mean_difference": 0.225, "mean_absolute_difference_as_percent_of_the_mean_size": 9.5, "mean_absolute_difference_in_changes_between_members_as_percent_of_their_mean_size": 20.0}, "RPBE against r²SCAN+rVV10": {"on_each_member's_sign": {"agree": 2, "disagree": 0}, "on_each_pair's_order": {"agree": 0, "disagree": 0, "too_close_to_tell": 1}, "mean_difference": -0.04, "mean_absolute_difference_as_percent_of_the_mean_size": 1.7, "mean_absolute_difference_in_changes_between_members_as_percent_of_their_mean_size": 80.0}}}, {"quantity": "the largest rise on the whole way from the reactants to the products, any desorption included, in eV", "methods_and_checks": ["Plane-wave PAW DFT on slabs in the DFT code, with no zero-point terms. A learned potential proposed the structures, r²SCAN+rVV10 converged them, and any other method is a single point on those. This sort of step missed our check against measurements. Against 6 measured barriers to the desorption of H₂ from Si, Ge and diamond, and of HCl and HBr from Ge, with zero-point terms added and the lowest of our mechanisms for each, r²SCAN+rVV10 was off by 0.33 eV on average (15% of their mean size), and too high in 4. On the same structures the error was 0.34 eV (15%) in HSE06-D3(BJ), 0.43 eV (19%) in rev-vdW-DF2, 0.49 eV (21%) in RPBE. Of 8 differences over 0.3 eV between those cases, r²SCAN+rVV10 had the right sign in 8, and was off by 0.63 eV (39%) on average. Most of the references rest on desorption peaks with an assumed prefactor, and are uncertain by about 15%. The largest misses, on diamond, are each for one mechanism. RPBE has no dispersion term, so can put a state that dispersion binds, as it does a large adsorbed molecule, far too high. The methods' agreement is therefore also counted without it."], "members": [{"member": "CH₃* + H* → CH₄(g), at two bonded surface atoms (Ga–CH₃ and N–H)", "r²SCAN+rVV10": 2.35, "HSE06-D3(BJ)": 2.41, "rev-vdW-DF2": 2.3, "RPBE": 2.33, "ωB97M-V": 2.58}, {"member": "H* + H* → H₂(g), at two bonded surface atoms (Ga–H and N–H)", "r²SCAN+rVV10": 2.4, "HSE06-D3(BJ)": 2.46, "rev-vdW-DF2": 2.32, "RPBE": 2.34, "ωB97M-V": 2.62}], "agreement": {"margin": 0.03, "all methods but RPBE": {"on_each_member's_sign": {"agree": 2, "disagree": 0}, "on_each_pair's_order": {"agree": 0, "disagree": 0, "too_close_to_tell": 1}}, "all methods": {"on_each_member's_sign": {"agree": 2, "disagree": 0}, "on_each_pair's_order": {"agree": 0, "disagree": 0, "too_close_to_tell": 1}}, "HSE06-D3(BJ) against r²SCAN+rVV10": {"on_each_member's_sign": {"agree": 2, "disagree": 0}, "on_each_pair's_order": {"agree": 1, "disagree": 0}, "mean_difference": 0.06, "mean_absolute_difference_as_percent_of_the_mean_size": 2.5, "mean_absolute_difference_in_changes_between_members_as_percent_of_their_mean_size": 0.0}, "rev-vdW-DF2 against r²SCAN+rVV10": {"on_each_member's_sign": {"agree": 2, "disagree": 0}, "on_each_pair's_order": {"agree": 0, "disagree": 0, "too_close_to_tell": 1}, "mean_difference": -0.065, "mean_absolute_difference_as_percent_of_the_mean_size": 2.7, "mean_absolute_difference_in_changes_between_members_as_percent_of_their_mean_size": 60.0}, "ωB97M-V against r²SCAN+rVV10": {"on_each_member's_sign": {"agree": 2, "disagree": 0}, "on_each_pair's_order": {"agree": 1, "disagree": 0}, "mean_difference": 0.225, "mean_absolute_difference_as_percent_of_the_mean_size": 9.5, "mean_absolute_difference_in_changes_between_members_as_percent_of_their_mean_size": 20.0}, "RPBE against r²SCAN+rVV10": {"on_each_member's_sign": {"agree": 2, "disagree": 0}, "on_each_pair's_order": {"agree": 0, "disagree": 0, "too_close_to_tell": 1}, "mean_difference": -0.04, "mean_absolute_difference_as_percent_of_the_mean_size": 1.7, "mean_absolute_difference_in_changes_between_members_as_percent_of_their_mean_size": 80.0}}}, {"quantity": "the reaction energy, in eV", "methods_and_checks": ["Plane-wave PAW DFT on slabs in the DFT code, with no zero-point terms. A learned potential proposed the structures, r²SCAN+rVV10 converged them, and any other method is a single point on those. This sort of step missed our check against measurements. Against 6 measured barriers to the desorption of H₂ from Si, Ge and diamond, and of HCl and HBr from Ge, with zero-point terms added and the lowest of our mechanisms for each, r²SCAN+rVV10 was off by 0.33 eV on average (15% of their mean size), and too high in 4. On the same structures the error was 0.34 eV (15%) in HSE06-D3(BJ), 0.43 eV (19%) in rev-vdW-DF2, 0.49 eV (21%) in RPBE. Of 8 differences over 0.3 eV between those cases, r²SCAN+rVV10 had the right sign in 8, and was off by 0.63 eV (39%) on average. Most of the references rest on desorption peaks with an assumed prefactor, and are uncertain by about 15%. The largest misses, on diamond, are each for one mechanism. RPBE has no dispersion term, so can put a state that dispersion binds, as it does a large adsorbed molecule, far too high. The methods' agreement is therefore also counted without it."], "members": [{"member": "CH₃* + H* → CH₄(g), at two bonded surface atoms (Ga–CH₃ and N–H)", "r²SCAN+rVV10": 1.59, "HSE06-D3(BJ)": 1.68, "rev-vdW-DF2": 1.44, "RPBE": 1.07, "ωB97M-V": 1.68}, {"member": "H* + H* → H₂(g), at two bonded surface atoms (Ga–H and N–H)", "r²SCAN+rVV10": 1.87, "HSE06-D3(BJ)": 1.96, "rev-vdW-DF2": 1.69, "RPBE": 1.53, "ωB97M-V": 1.96}], "agreement": {"margin": 0.03, "all methods but RPBE": {"on_each_member's_sign": {"agree": 2, "disagree": 0}, "on_each_pair's_order": {"agree": 1, "disagree": 0}}, "all methods": {"on_each_member's_sign": {"agree": 2, "disagree": 0}, "on_each_pair's_order": {"agree": 1, "disagree": 0}}, "HSE06-D3(BJ) against r²SCAN+rVV10": {"on_each_member's_sign": {"agree": 2, "disagree": 0}, "on_each_pair's_order": {"agree": 1, "disagree": 0}, "mean_difference": 0.09, "mean_absolute_difference_as_percent_of_the_mean_size": 5.2, "mean_absolute_difference_in_changes_between_members_as_percent_of_their_mean_size": 0.0}, "rev-vdW-DF2 against r²SCAN+rVV10": {"on_each_member's_sign": {"agree": 2, "disagree": 0}, "on_each_pair's_order": {"agree": 1, "disagree": 0}, "mean_difference": -0.165, "mean_absolute_difference_as_percent_of_the_mean_size": 9.5, "mean_absolute_difference_in_changes_between_members_as_percent_of_their_mean_size": 10.7}, "ωB97M-V against r²SCAN+rVV10": {"on_each_member's_sign": {"agree": 2, "disagree": 0}, "on_each_pair's_order": {"agree": 1, "disagree": 0}, "mean_difference": 0.09, "mean_absolute_difference_as_percent_of_the_mean_size": 5.2, "mean_absolute_difference_in_changes_between_members_as_percent_of_their_mean_size": 0.0}, "RPBE against r²SCAN+rVV10": {"on_each_member's_sign": {"agree": 2, "disagree": 0}, "on_each_pair's_order": {"agree": 1, "disagree": 0}, "mean_difference": -0.43, "mean_absolute_difference_as_percent_of_the_mean_size": 24.9, "mean_absolute_difference_in_changes_between_members_as_percent_of_their_mean_size": 64.3}}}]}